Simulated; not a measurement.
{"formula": "La2Pd3ZnSn4", "space_group": "P-4m2", "property": "orbital make-up of the electronic states", "method": {"name": "r²SCAN, with Löwdin's projections of the states", "program": "our DFT code", "known_error": "In our tests on 61 crystals, our DFT code and VASP agreed within 0.05 eV on a centre and 1 point on a share nine times in ten, but another choice of orbitals often changes a share by 10 to 60% of itself, and typically moves a centre by 0.1 eV, or by 0.3 for an early metal's d and 0.7 for a metal's p."}, "notes": ["Our DFT code projects the states on free atoms' orbitals, made orthogonal by Löwdin's method, and our own script averages over energy, so counts and shares are approximate.", "A shell's centre is the mean energy of the middle 80% of its filled states, over all its element's atoms, and its marks are the means around their 10% and 90% points. Its count includes its share of the bonds, so a formally empty shell has one too.", "In our tests against measurement (in arXiv:1505.05245 and arXiv:2007.11150), r²SCAN put the d states of Zn and Cd 1.6 to 3.2 eV too high.", "Energies are from the Fermi level, and states are counted down to −12 eV, or −17 for La 5d, Zn 3d, Sn 5s and Sn 5p. A shell may have gaps between its marks, so its centre is a mean and needn't be a level. Weight in a distant band can pull a mark far out, and the centre too.", "Densities of states are of both spins, and are converged to about 5%, except beside narrow peaks and in dips. Those at the Fermi level are averaged over about 0.1 eV, so beside a steep edge they take in its tail.", "The rest of the states lies in shells that aren't named, such as most elements' outer s, or in no orbital, as between the atoms. Most metals' empty p shells aren't projected on, so their neighbours' counts and shares take in part of that weight.", "The d shell of La is wide enough to take in part of the neighbours' states, so its weight in the filled states and at the Fermi level can be too high.", "The f shell of La is empty in the free atom, so its count is mixed in from other states, and its weight in the filled states and at the Fermi level depends much on the projection.", "These states are calculated without spin–orbit coupling, which would split Sn 5p."], "values": {"filled_shells": {"La 5d": {"electrons_per_atom": 2.1, "centre_eV": -2.21, "lower_mark_eV": -6.8, "upper_mark_eV": -0.3}, "La 4f": {"electrons_per_atom": 0.2, "centre_eV": -1.56, "lower_mark_eV": -4.6, "upper_mark_eV": -0.2}, "Pd 4d": {"electrons_per_atom": 9.3, "centre_eV": -3.41, "lower_mark_eV": -4.7, "upper_mark_eV": -1.9}, "Zn 3d": {"electrons_per_atom": 9.9, "centre_eV": -7.61, "lower_mark_eV": -8.1, "upper_mark_eV": -7.2}, "Sn 5s": {"electrons_per_atom": 1.4, "centre_eV": -7.72, "lower_mark_eV": -9.5, "upper_mark_eV": -2.6}, "Sn 5p": {"electrons_per_atom": 2.9, "centre_eV": -2.88, "lower_mark_eV": -5.9, "upper_mark_eV": -0.6}}, "states_at_the_fermi_level_per_eV_per_atom": 0.38, "mean_states_per_eV_per_atom_in_ranges_from_the_fermi_level": {"−1.5 to 0 eV": 0.54, "−0.3 to 0 eV": 0.41, "0 to 0.3 eV": 0.4, "0 to 1.5 eV": 0.38}, "shares_at_the_fermi_level_percent": {"Sn 5p": 36, "La 5d": 30, "Pd 4d": 15, "La 4f": 5, "Sn 5s": 5, "the rest": 8}, "states_at_the_fermi_level_per_eV_per_atom_of_its_element": {"La 5d": 0.58, "La 4f": 0.1, "Pd 4d": 0.2, "Zn 3d": 0.009, "Sn 5s": 0.045, "Sn 5p": 0.34}}, "structure": {"cell": {"a": 4.55, "c": 11.004}, "sites": [["La", "2g", 0, 0.5, 0.2438], ["Pd", "1a", 0, 0, 0], ["Pd", "2g", 0, 0.5, 0.6298], ["Zn", "1b", 0.5, 0.5, 0], ["Sn", "1c", 0.5, 0.5, 0.5], ["Sn", "1d", 0, 0, 0.5], ["Sn", "2g", 0, 0.5, 0.868]], "relaxed_in": "r²SCAN", "starting_structure": "a calculated one from the Alexandria database"}, "ground_state": {"method": "r²SCAN", "program": "our DFT code", "energy_above_hull_meV_per_atom": 7, "magnetic_order": "none"}, "notes_on_the_results": {"notes": ["Within 1.5 eV of the Fermi level the density of states, per eV and atom and averaged over about 0.1 eV, is highest (0.69) at −0.90 eV. Within 1.5 eV of the Fermi level it is lowest (0.28) at +1.05 eV."]}, "run_times": {"this_property": ["Our DFT code, r²SCAN single point with density of states (10 atoms, 256 k-points, 1,350-point k-mesh for the density of states): 47 s on 16 vCPUs (AMD EPYC)."]}}